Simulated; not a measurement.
{"formula": "Ca2MgRh2", "space_group": "Immm", "property": "relaxed structure and formation energy", "method": {"name": "r²SCAN", "program": "dft", "known_error": "On alloys and other crystals with few anions or none in our tests, it missed measured formation enthalpies by 0.05 eV per atom and volumes by 1.5% on average. Its competing phases and elements may have used any of our builds. Put on one zero, their energies agreed within 0.13 meV per atom in nine of ten, but about one magnetic run in fifty ended in another state."}, "notes": ["A learned potential took the relaxation's first steps, and DFT finished it. No distortion of lower symmetry was looked for, except any that an order of spins or orbitals brings, so the crystal may be unstable against one.", "The hull is built from a list of measured and predicted phases of these elements, in the same method. Most of those were relaxed by a learned potential and then loosely by DFT, which in a few left the potential's cell as it was.", "In our tests the cohesive energies of 22 transition metals missed by 0.4 eV per atom on average, and a compound carries its elements' errors in proportion.", "The states at the Fermi level are averaged over about 0.1 eV.", "The formation energy is relative to fcc Ca, hcp Mg and fcc Rh.", "Our list of phases has no other structure of this formula, so none was compared."], "values": {"formation_energy_eV_per_atom": -0.424, "energy_above_hull_meV_per_atom": 0, "cohesive_energy_eV_per_atom": 3.78, "band_gap_eV": 0.0, "states_at_fermi_level_per_eV_per_atom": 0.4, "unenhanced_sommerfeld_coefficient_mJ_per_K2_per_mol_of_atoms": 0.94, "density_g_per_cm3": 4.84, "volume_Å3_per_atom": 21.29, "magnetic_order": "none", "dimensions_of_bonding": 3, "is_polar": false, "nearest_neighbours_Å": {"Mg–Rh": 2.64, "Ca–Rh": 3.04}, "neighbours": {"Ca": "6 Rh (4 at 3.04 and 2 at 3.05 Å), 4 Mg (2 at 3.34 and 2 at 3.40 Å) and 5 Ca (1 at 3.51 and 4 at 3.69 Å)", "Mg": "4 Rh at 2.64 Å and 8 Ca (4 at 3.34 and 4 at 3.40 Å) [distorted icosahedron]", "Rh": "2 Mg at 2.64 Å, 1 Rh at 2.64 Å and 6 Ca (4 at 3.04 and 2 at 3.05 Å)"}, "lowest_mixture_of_other_formulas": [{"formula": "Ca2MgRh3", "space_group": "P6_3/mmc", "share_of_atoms": 0.45, "formation_energy_eV_per_atom": -0.431, "structure_is_by_analogy": true}, {"formula": "CaMgRh", "space_group": "Pnma", "share_of_atoms": 0.375, "formation_energy_eV_per_atom": -0.398, "structure_is_from": "OQMD"}, {"formula": "Ca5Rh2", "space_group": "C2/c", "share_of_atoms": 0.175, "formation_energy_eV_per_atom": -0.333, "structure_is_from": "Alexandria"}], "energy_above_that_mixture_meV_per_atom": -22}, "structure": {"cell": {"a": 4.195, "b": 5.829, "c": 8.708}, "sites": [["Ca", "4i", 0, 0, 0.2984], ["Mg", "2b", 0, 0.5, 0.5], ["Rh", "4g", 0, 0.2739, 0]], "relaxed_in": "r²SCAN", "before_relaxation": {"source": "a calculated one, made by putting other elements into a structure from the Materials Project or the Crystallography Open Database and relaxing it with the learned potential PET-OMat", "space_group": "Immm", "cell": {"a": 4.256, "b": 5.824, "c": 8.809}, "sites": [["Ca", "4i", 0, 0, 0.2985], ["Mg", "2b", 0, 0.5, 0.5], ["Rh", "4g", 0, 0.2725, 0]]}}, "notes_on_the_results": {"notes": ["The relaxed crystal is itself among the listed phases, one from OQMD.", "No lower state came from starting with parallel spins."]}, "run_times": {"relaxation_and_ground_state": ["The learned potential PET-MAD, first guess at the structure, which DFT may not use (5 atoms): 12 s on 4 vCPUs (AMD EPYC).", "r²SCAN single point, 5 runs (5 atoms): from 6 s (288 k-points, light settings) to 15 s (864 k-points) on 4 vCPUs (AMD EPYC), summing to 48 s.", "r²SCAN relaxation (5 atoms, 432 k-points, 5 steps): 17 s on 4 vCPUs (AMD EPYC).", "r²SCAN single point with band energies (5 atoms, 576 k-points, bands at 322 k-points): 14 s on 4 vCPUs (AMD EPYC).", "Together these used 6.1 vCPU-minutes."]}}